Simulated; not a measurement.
{"property": "core-level binding energies and their shifts (XPS)", "surface": "Si(100)-(2×1), with one NH₂ and one H on each dimer, and every NH₂ on the same side of the row", "species": "SF6 (sulfur hexafluoride), after a reaction on the surface. It is split into F4S (with no bond to the surface) and 2 × F (bonded to the surface's Si). Within the adsorbate 2 S–F bonds opened. Within the slab 1 Si–Si bond opened.", "structure_from": "r²SCAN+rVV10 in our DFT code relaxed it, after a search with a learned potential. That search was for the whole adsorbate and met this product on the way, so other products may lie lower, and the barrier to it wasn't calculated. In that functional it lies at -3.89 eV from the clean slab and the free adsorbate.", "series": ["Core levels of the products of the adsorption of fluorinating gases on Si(100)-(2×1), with one NH₂ and one H on each dimer, and every NH₂ on the same side of the row, changing the gas", "Core levels of the products of the adsorption of SF6 on Si(100), changing how the surface is ended"], "slab": "The slab was cut from the bulk crystal, with 7 atomic layers and an H-capped back. The lowest 2 layers and their H are held. The top's arrangement is the lowest in DFT of several that annealing with the learned potential PET-MAD-S proposed. Here its cell has 56 Si, 28 H, 4 N, S and 6 F in all, on 1.18 nm², which makes 0.85 of the added species per nm².", "definition": "A binding energy is the energy that takes one electron out of that atom's core shell, with the other electrons relaxed and the nuclei held, as in the main line of an X-ray photoelectron spectrum (XPS). It counts from the clean face's vacuum level, with the substrate's own lines held where they are on the clean face, as spectra are aligned in practice. A measured spectrum counts from the sample's Fermi level, and so lies several eV lower, so it's the distances between the lines here, the substrate's included, that compare with one. A shift is this line less the other, so that a positive one is a higher binding energy. Its initial-state part is the change in the depth of the shell's Kohn–Sham level without a hole, and its final-state part is the rest, which is negative where the hole is better screened. Satellites, multiplets and vibrations are left out.", "method": "Plane-wave PAW DFT in VASP 6.6.1, in r²SCAN, HSE06 and PBEsol, all on that one structure, with a cutoff of 450 eV, real-space projectors, Gaussian smearing of 0.05 eV, a shifted 2×2 mesh, and the Coulomb kernel cut off across the vacuum. The PAW files are Si_GW, H, N_GW, S_GW and F. Each energy is the difference of two self-consistent total energies, with and without the hole (ΔSCF). The hole is spherical and has no spin, and the rest of the core is frozen. The runs have no spin. The electron leaves the slab. Our own classical correction turns the thin slab, with a hole in every cell, into a thick solid with one hole. It treats the hole as a charge in a layered dielectric (after Komsa and Pasquarello, Phys. Rev. Lett. 110, 095505, 2013), whose permittivity is the slab's own answer to a field in r²SCAN. With a hole the bands' fillings are held, with few or no empty bands, so VASP's warnings of too few bands and of their order are expected. The energy is minimised until a step gains under 3 meV, or for at most 16 steps (twice, if those still gain over 30), in PBEsol from the ground state's orbitals, and then in each other functional from the last one's. That aims at the state which grows out of the ground state, though where the hole pulls an empty level down, electrons can drift into it. HSE06 took one point of that mesh, plus r²SCAN's change from there to the whole mesh. Charges are Bader's, from critic2, and count the hole's own. They're only a rough guide to a shift, since a hole makes its atom's basin swell, and the border between two atoms of one element moves easily. So a species' gain of Bader electrons overstates what the hole draws from the slab, most of all where its atom is bonded to the surface. A bond here is a distance within about 0.4 Å of the sum of two covalent radii.", "scale": "The calculation gives only differences, so each functional is made to match one measured line of each element, which no shift depends on: F 1s at 694.31 eV in HF gas (as given by Beach, 1985); S 2p3/2 at 170.2 eV in H2S gas (as given by Jolly, 1980); Si 2p3/2 at 107.1 eV in SiH4 gas (our estimate from the 107.3 eV that Ozaki et al., 2016 give for Si 2p, which we take for the doublet's centre).", "known_errors": "Our lab check was on bare and ended faces of Si, Ge, diamond and SiC, small organic molecules on Si and Ge, and bare III–V faces. r²SCAN missed 31 measured shifts between two lines of one element in one sample by 0.12 eV on average, or 25% of their mean size (HSE06 by 0.12 eV and PBEsol by 0.14 eV), and by 0.6 at most, and had the right sign in 24 of the 25 of 0.2 eV or more. It missed 6 distances between lines of unlike elements by 0.17 eV on average, or 0.06% (HSE06 by 0.16 eV and PBEsol by 0.24 eV), and by 0.3 at most. In a change of those from one species or surface to another it missed by 0.23 eV, or 25% of the changes' mean size. That met our own marks. It had no case like this one, with such a species on this sort of substrate, so these values' errors may be larger. On the molecules by which we chose the PAW files, r²SCAN's shifts differed on average from those of all-electron PySCF, whose whole core relaxes, by 0.03 eV for F (3%; 8 molecules; 0.01 eV in the final-state part alone), 0.29 eV for S (6%; 6 molecules; 0.05 eV in the final-state part alone) and 0.18 eV for Si (7%; 6 molecules; 0.11 eV in the final-state part alone). In tests on a few insulators and semiconductors, a line moved by 0.03 eV on average and 0.16 at most with the holes twice as far apart, at the same coverage (21 holes, in PBEsol); by 0.03 eV on average and 0.10 at most with a thicker slab (9 holes, in PBEsol); by 0.01 eV on average and 0.08 at most with a finer k-mesh (15 holes, in PBEsol); by 0.03 eV on average and 0.13 at most with a cutoff of 600 eV and exact projectors (9 holes, in r²SCAN). No shift of a surface species from a free molecule was checked against measurements, and such a one also has the error of the face's vacuum level. The lines are for this coverage, and include the field of the species in the other cells. In three PBEsol tests outside metals, a quarter of the coverage moved a line by 0.14 to 0.37 eV, or 14 to 27% of the species' change to the vacuum level. A line also depends on its structure: bonds 0.02 Å shorter moved one molecule's Hf 4f by 0.22 eV.", "substrate": {"about": "Its own lines are of a hole on one atom near the clean slab's middle, which is only 6 Å under its outermost atoms, moved by their initial-state shifts to the mean of that element's atoms there.", "binding_energy_eV": {"Si 2p3/2": {"r²SCAN": 103.25, "HSE06": 103.36, "PBEsol": 103.39}}, "standard_deviation_of_those_atoms'_levels_in_r²SCAN_eV": {"Si": 0.16}, "electronic_permittivity_in_the_slab's_middle_in_r²SCAN": 11.3, "change_of_the_vacuum_level_from_the_clean_face's_in_r²SCAN_eV": 0.59}, "lines": [{"line": "F 1s", "atom": "F1", "which_is": "F, bonded to Si of the surface", "atoms_like_it_with_itself": 2, "bond_lengths_ang": {"surface Si": [1.61]}, "height_over_the_clean_face's_outermost_heavy_atom_ang": -0.1, "binding_energy_eV": {"r²SCAN": 689.89, "HSE06": 689.83, "PBEsol": 689.81}, "shifts": [{"from": "free SF6's F bonded to S", "eV": {"r²SCAN": -4.99, "HSE06": -5.06, "PBEsol": -4.98}, "initial-state_part_in_r²SCAN_eV": -2.68, "final-state_part_in_r²SCAN_eV": -2.31}], "in_r²SCAN": {"bader_charge_without_and_with_the_hole_e": [-0.85, -0.04], "species'_gain_of_bader_electrons_with_the_hole": 0.19, "range_of_the_like_atoms'_initial-state_shifts_from_this_one_eV": [0.0, 0.22], "correction_for_the_hole's_images_already_included_eV": 2.64}}, {"line": "S 2p3/2", "atom": "S2", "which_is": "S in F4S (which has no bond to the surface), bonded to 4 F", "atoms_like_it_with_itself": 1, "bond_lengths_ang": {"F": [1.57, 1.57, 1.7, 1.7]}, "height_over_the_clean_face's_outermost_heavy_atom_ang": 1.9, "rerun": "So r²SCAN and HSE06 were run again from r²SCAN's own ground state, which stops sooner, with less of that transfer, and those are the values here. Where a transfer is real, the first value may be the better one. PBEsol's correction for the images takes the new dipole too. At first r²SCAN gave 173.60 eV.", "doubt": "Its energy was slow to settle, probably as electrons drifted into a level that the hole pulls down. So every functional's value may include some or all of that transfer, and a measured line may be split, or lie higher. The hole draws much of an electron from the slab, although its species has no bond to the surface. That state may be weak in a spectrum, whose main line would then lie higher.", "binding_energy_eV": {"r²SCAN": 174.31, "HSE06": 174.55, "PBEsol": 173.88}, "shifts": [{"from": "free SF6's S bonded to 6 F", "eV": {"r²SCAN": -5.77, "HSE06": -5.84, "PBEsol": -5.69}, "initial-state_part_in_r²SCAN_eV": -3.96, "final-state_part_in_r²SCAN_eV": -1.81}], "in_r²SCAN": {"bader_charge_without_and_with_the_hole_e": [2.57, 2.08], "species'_gain_of_bader_electrons_with_the_hole": 0.45, "correction_for_the_hole's_images_already_included_eV": 3.06}}, {"line": "F 1s", "atom": "F3", "which_is": "F in F4S (which has no bond to the surface), bonded to S", "atoms_like_it_with_itself": 2, "bond_lengths_ang": {"S": [1.7]}, "hydrogen_bonds": ["accepted from N, 2.14 Å from the H"], "height_over_the_clean_face's_outermost_heavy_atom_ang": 2.1, "binding_energy_eV": {"r²SCAN": 690.33, "HSE06": 690.3, "PBEsol": 690.28}, "shifts": [{"from": "free SF6's F bonded to S", "eV": {"r²SCAN": -4.55, "HSE06": -4.59, "PBEsol": -4.51}, "initial-state_part_in_r²SCAN_eV": -2.25, "final-state_part_in_r²SCAN_eV": -2.3}], "in_r²SCAN": {"bader_charge_without_and_with_the_hole_e": [-0.66, 0.04], "species'_gain_of_bader_electrons_with_the_hole": 0.19, "correction_for_the_hole's_images_already_included_eV": 3.21}}, {"line": "F 1s", "atom": "F4", "which_is": "F in F4S (which has no bond to the surface), bonded to S", "atoms_like_it_with_itself": 2, "bond_lengths_ang": {"S": [1.57]}, "height_over_the_clean_face's_outermost_heavy_atom_ang": 3.3, "rerun": "So r²SCAN and HSE06 were run again from r²SCAN's own ground state, which stops sooner, with less of that transfer, and those are the values here. Where a transfer is real, the first value may be the better one. PBEsol's correction for the images takes the new dipole too. At first r²SCAN gave 692.17 eV.", "doubt": "Its energy was slow to settle, probably as electrons drifted into a level that the hole pulls down. So every functional's value may include some or all of that transfer, and a measured line may be split, or lie higher. ", "binding_energy_eV": {"r²SCAN": 692.41, "HSE06": 692.47, "PBEsol": 692.22}, "shifts": [{"from": "free SF6's F bonded to S", "eV": {"r²SCAN": -2.47, "HSE06": -2.42, "PBEsol": -2.57}, "initial-state_part_in_r²SCAN_eV": -0.43, "final-state_part_in_r²SCAN_eV": -2.04}], "in_r²SCAN": {"bader_charge_without_and_with_the_hole_e": [-0.67, 0.05], "species'_gain_of_bader_electrons_with_the_hole": 0.29, "range_of_the_like_atoms'_initial-state_shifts_from_this_one_eV": [0.0, 0.11], "correction_for_the_hole's_images_already_included_eV": 3.34}}, {"line": "Si 2p3/2", "atom": "Si5", "which_is": "surface Si bonded to N and 2 Si, and to F of the species", "atoms_like_it_with_itself": 1, "bond_lengths_ang": {"N": [1.73], "Si": [2.33, 2.33], "species F": [1.62]}, "height_over_the_clean_face's_outermost_heavy_atom_ang": -1.7, "binding_energy_eV": {"r²SCAN": 105.02, "HSE06": 105.11, "PBEsol": 104.95}, "shifts": [{"from": "the substrate's own line", "eV": {"r²SCAN": 1.77, "HSE06": 1.75, "PBEsol": 1.56}, "initial-state_part_in_r²SCAN_eV": 1.03, "final-state_part_in_r²SCAN_eV": 0.74}], "in_r²SCAN": {"bader_charge_without_and_with_the_hole_e": [1.5, 0.74], "correction_for_the_hole's_images_already_included_eV": 2.47}}, {"line": "Si 2p3/2", "atom": "Si6", "which_is": "surface Si bonded to H and 2 Si, and to F of the species", "atoms_like_it_with_itself": 1, "bond_lengths_ang": {"H": [1.5], "Si": [2.35, 2.35], "species F": [1.61]}, "height_over_the_clean_face's_outermost_heavy_atom_ang": -1.6, "binding_energy_eV": {"r²SCAN": 104.68, "HSE06": 104.79, "PBEsol": 104.64}, "shifts": [{"from": "the substrate's own line", "eV": {"r²SCAN": 1.44, "HSE06": 1.44, "PBEsol": 1.25}, "initial-state_part_in_r²SCAN_eV": 0.8, "final-state_part_in_r²SCAN_eV": 0.64}], "in_r²SCAN": {"bader_charge_without_and_with_the_hole_e": [1.36, 0.52], "correction_for_the_hole's_images_already_included_eV": 2.42}}], "agreement_of_the_functionals": {"shifts_whose_sign_they_agree_on": 6, "shifts_whose_sign_they_disagree_on": 0, "their_mean_span": "0.14 eV, or 4% of the shifts' mean size"}, "clean_face's_top_atoms'_binding_energies_in_r²SCAN_eV": ["Si bonded to N and 3 Si, 1.7 Å deep: 103.94", "Si bonded to H and 3 Si, 1.7 Å deep: 103.53", "Si bonded to 4 Si, 2.9 Å deep: 103.11"], "structure": {"about": "In Å, with z along the outward normal. The atoms with lines are numbered, and the rest of the species and the slab's nearest atoms follow.", "cell_ang": [[10.872, 0.0, 0.0], [0.0, 10.872, 0.0], [0.0, 0.0, 24.0]], "atoms": ["F1 0.00 0.00 0.00", "S2 -2.49 2.56 1.99", "F3 -1.40 3.86 2.13", "F4 -2.01 2.05 3.40", "Si5 -2.70 2.73 -1.61", "Si6 0.23 -0.22 -1.58", "F -3.68 1.35 2.01", "F -3.60 3.54 2.51", "F -1.69 1.71 -0.85", "H 1.29 -1.28 -1.57", "N -3.55 3.56 -0.34", "H -5.01 0.42 0.65", "H -0.17 4.91 0.75", "Si -4.13 1.35 -2.84", "Si -1.33 4.15 -2.85", "Si -1.46 -1.28 -2.81", "Si 1.29 1.48 -2.81", "H -4.53 3.36 -0.19", "H -3.38 4.55 -0.20", "H 2.28 -1.97 0.25", "N -5.64 0.02 -0.03", "N 0.19 5.56 0.06", "H -0.19 6.48 0.21", "Si 2.70 0.08 -4.12", "Si -0.06 -2.69 -4.11"]}, "run_times": ["the ground state of a slab in VASP, in PBEsol and then r²SCAN, with its answer to a field (95 atoms): 541 s on 16 vCPUs (AMD EPYC).", "the ground state of a slab in VASP, in PBEsol and then r²SCAN and then HSE06 (95 atoms): 629 s on 16 vCPUs (AMD EPYC).", "a core hole of a slab in VASP, in PBEsol and then r²SCAN, 6 runs (95 atoms): 229 to 472 s each on 16 vCPUs (AMD EPYC, Intel Xeon).", "a core hole of a slab in VASP, in PBEsol and then r²SCAN and then HSE06, 6 runs (95 atoms): 358 to 737 s each on 16 vCPUs (AMD EPYC).", "a core hole of a slab in VASP, in r²SCAN, 2 runs (95 atoms): 317 to 698 s each on 16 vCPUs (AMD EPYC, Intel Xeon).", "a core hole of a slab in VASP, in r²SCAN and then HSE06, 2 runs (95 atoms): 685 to 744 s each on 16 vCPUs (AMD EPYC)."]}